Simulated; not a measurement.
{"series": "Loss of NCO from MH3(NCO) as a radical, in the gas", "what_changes": "the central atom, M", "about": "These values are gathered from the members' own records, and the series may have further members that aren't given here. A pair of members is compared in the methods that have both. The methods disagree on it if two put it in opposite orders, each by more than any stated margin, and it's otherwise too close to tell if one is within that margin. Signs are counted likewise. A percentage is null where the mean size is within the margin. Agreement between methods doesn't show that they're right.", "quantities": [{"quantity": "the reaction's enthalpy at 298 K, in kJ/mol", "methods_and_checks": ["Single points, in Gaussian bases, on PBE0-D3(BJ) structures, with shared vibrational and spin–orbit terms. CCSD(T) is in a triple-zeta basis, with MP2's correction to quadruple zeta. A member may never have been made. The check that follows covers only the members that are marked as within it. On 36 measured main-group bond enthalpies (nearly all to H, halogens or alkyls, and none of them to Ga or In), ωB97M-V is off by a mean of 10 kJ/mol (3.1%), and passes the marks that were set beforehand."], "members": [{"member": "SiH3(NCO)", "ωB97M-V": 485.8, "PBE0-D3(BJ)": 472.4, "r²SCAN-D4": 461.4, "ωB97M(2)": 488.5, "CCSD(T)": 479.8}, {"member": "GeH3(NCO)", "ωB97M-V": 401.3, "PBE0-D3(BJ)": 400.5, "r²SCAN-D4": 388.4, "ωB97M(2)": 412.6, "CCSD(T)": 406.1}, {"member": "SnH3(NCO)", "ωB97M-V": 376.7, "PBE0-D3(BJ)": 373.3, "r²SCAN-D4": 362.7, "ωB97M(2)": 385.8, "CCSD(T)": 379.7}], "agreement": {"margin": 4.0, "all methods": {"on_each_member's_sign": {"agree": 3, "disagree": 0}, "on_each_pair's_order": {"agree": 3, "disagree": 0}}, "PBE0-D3(BJ) against ωB97M-V": {"on_each_member's_sign": {"agree": 3, "disagree": 0}, "on_each_pair's_order": {"agree": 3, "disagree": 0}, "mean_difference": -5.87, "mean_absolute_difference_as_percent_of_the_mean_size": 1.4, "mean_absolute_difference_in_changes_between_members_as_percent_of_their_mean_size": 11.5}, "r²SCAN-D4 against ωB97M-V": {"on_each_member's_sign": {"agree": 3, "disagree": 0}, "on_each_pair's_order": {"agree": 3, "disagree": 0}, "mean_difference": -17.1, "mean_absolute_difference_as_percent_of_the_mean_size": 4.1, "mean_absolute_difference_in_changes_between_members_as_percent_of_their_mean_size": 10.5}, "ωB97M(2) against ωB97M-V": {"on_each_member's_sign": {"agree": 3, "disagree": 0}, "on_each_pair's_order": {"agree": 3, "disagree": 0}, "mean_difference": 7.7, "mean_absolute_difference_as_percent_of_the_mean_size": 1.8, "mean_absolute_difference_in_changes_between_members_as_percent_of_their_mean_size": 7.9}, "CCSD(T) against ωB97M-V": {"on_each_member's_sign": {"agree": 3, "disagree": 0}, "on_each_pair's_order": {"agree": 3, "disagree": 0}, "mean_difference": 0.6, "mean_absolute_difference_as_percent_of_the_mean_size": 1.1, "mean_absolute_difference_in_changes_between_members_as_percent_of_their_mean_size": 9.9}}}, {"quantity": "the length of the bond that breaks, in Å", "methods_and_checks": ["Relaxed in PBE0-D3(BJ), in the DFT code. On 33 measured gas-phase bond lengths, PBE0-D3(BJ) is off by a mean of 0.009 Å (0.5%), and passes the marks that were set beforehand."], "members": [{"member": "SiH3(NCO)", "PBE0-D3(BJ)": 1.706}, {"member": "GeH3(NCO)", "PBE0-D3(BJ)": 1.831}, {"member": "SnH3(NCO)", "PBE0-D3(BJ)": 2.025}]}]}